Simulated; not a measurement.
{"material": "amorphous HfO₂ on InGaSb₂", "family": "amorphous insulators on silicon, germanium and other cubic channels", "design": {"channel": "InGaSb2", "host": "Hf", "guest": null, "share": 0.5, "nitrogen": 0}, "what": "one periodic stack of amorphous HfO₂ and InGaSb₂(001), with two interfaces", "formula": "Ga24Hf54In24O120Sb40", "method": "A stack is periodic, with two abrupt interfaces on InGaSb₂(001), and has no native oxide, interlayer, hydrogen or fixed charge. Both of the channel's faces end in Ga and In. The insulator has just enough extra anions to take the electrons of the faces' cut bonds. The channel is an unstrained, ordered cell of eight atoms, and not a random alloy. The insulator was melted and quenched between the faces by the learned potential PET-MAD, with every mass set to 25 u, under restraints that keep the channel whole, its back bonds free of anions, the anions apart and the film unpolarised. Then r²SCAN relaxed it for up to about eight steps at one k-point, with the channel's inner planes held, and lined up the two sides by the potentials at their atoms. The insulator's edges are medians over 6 cells of the glass alone, which PET-MAD quenched and r²SCAN relaxed. They are from PBE0 with 1/ε∞ of exact exchange, in one snapshot of PET-MAD's zero-point and 300 K vibrations. The channel's edges are HSE06's at r²SCAN's lattice, with the valence edge raised as spin–orbit coupling raises r²SCAN's. The code is our DFT code, but for the channel's lattice and spin–orbit shift and the glass's ε∞, which are VASP's.", "check_against_measurements": {"summary": "This method failed its check, against internal photoemission from one group on 12 channels and photoemission from seven groups on silicon. Between channels, a change in the insulator's conduction edge over the channel's valence edge was 0.68 eV off (root mean square), where 0.5 was allowed and predicting no change gives 0.70. A change of insulator was 0.69 eV off for electrons, against 0.64, and 0.87 for holes, against 0.92. Without silica, both were about twice as far off as predicting no change. Against internal photoemission, the conduction edges of insulators other than silica lay 0.5 eV too low on silicon, on average, and 0.5 eV too high on germanium. Barriers for holes were 0.7 eV too high on average, and Al₂O₃'s and HfO₂'s on silicon 0.9 to 2.3 eV too high. Nine of the alloy channels weren't compared, SiGe among them. The channel's gap, which the barrier for electrons subtracts, is unchecked, as are the density, the permittivity and the bonds.", "properties": {}}, "caveats": ["The potential feels no long-range field, and it sets where the ions near the interface end up, and so the interface's dipole. Melting eight pairs again in r²SCAN moved their mean barriers by up to 0.7 eV, and the standard errors leave that out.", "A stack has a gap if r²SCAN gives it over 0.3 eV at its one k-point. The others are averaged in, and the mean is unsound if they are the majority.", "By our own rule, a cell is partly crystallised if its cations' strongest Bragg peak is over half a perfect crystal's. Glassy ones have 0.15 to 0.4 of it, and some lie between.", "The hybrid's gaps of these glasses can miss those of real films by about 2 eV either way. Silica's is 9.9 eV against a measured 8.9 (Afanas'ev and Stesmans, 2000)."], "caution": "Some of these results are doubtful; see the notes after them.", "this_stack": {"electron_barrier_ev": 3.245, "hole_barrier_ev": 2.869, "r2scan_gap_at_one_k_point_ev": 0.925}, "mean_of_all_stacks": {"electron_barrier_ev": 2.928, "hole_barrier_ev": 3.184, "percent_with_a_gap": 100.0}, "partly_crystallised": false, "strongest_bragg_peak_of_the_cations": 0.22, "mean_atom_of_the_channel_faces": {"bonds_to_insulator_anions": 2.0, "bonds_to_insulator_cations": 0.0, "bonds_along_the_face": 0.0, "share_with_under_four_bonds": 0.062}, "largest_force_left_ev_angstrom": 0.035, "quench_ps": 13.8, "structure_from_learned_potential": {"lattice_angstrom": [[12.697, 0.0, 0.0], [0.0, 12.697, 0.0], [0.0, 0.0, 33.232]], "sites_fractional": [["Ga", 0.0199, 0.0053, 0.4668], ["In", 0.2135, 0.2232, 0.474], ["Ga", 0.9745, 0.4686, 0.4946], ["In", 0.3004, 0.7998, 0.4797], ["Ga", 0.5062, 0.0148, 0.4685], ["In", 0.7265, 0.2178, 0.4771], ["Ga", 0.5341, 0.5233, 0.4693], ["In", 0.7321, 0.7198, 0.4801], ["Sb", 0.0965, 0.3773, 0.4351], ["Sb", 0.3806, 0.1396, 0.4274], ["Sb", 0.1323, 0.8668, 0.4274], ["Sb", 0.3856, 0.6324, 0.4316], ["Sb", 0.6383, 0.3778, 0.4263], ["Sb", 0.8807, 0.1214, 0.4284], ["Sb", 0.6224, 0.8694, 0.4306], ["Sb", 0.8954, 0.6217, 0.4358], ["Ga", 0.996, 0.2503, 0.3823], ["In", 0.2549, 0.0041, 0.3811], ["Ga", 0.9981, 0.7455, 0.3832], ["In", 0.2456, 0.4995, 0.3855], ["Ga", 0.5066, 0.2597, 0.3819], ["In", 0.748, 0.9955, 0.3814], ["Ga", 0.5018, 0.7519, 0.3822], ["In", 0.7665, 0.5122, 0.3817], ["Sb", 0.1164, 0.125, 0.3343], ["Sb", 0.3836, 0.375, 0.3343], ["Sb", 0.1164, 0.625, 0.3343], ["Sb", 0.3836, 0.875, 0.3343], ["Sb", 0.6164, 0.125, 0.3343], ["Sb", 0.8836, 0.375, 0.3343], ["Sb", 0.6164, 0.625, 0.3343], ["Sb", 0.8836, 0.875, 0.3343], ["Ga", 0.0, 0.0, 0.2866], ["In", 0.25, 0.25, 0.2866], ["Ga", 0.0, 0.5, 0.2866], ["In", 0.25, 0.75, 0.2866], ["Ga", 0.5, 0.0, 0.2866], ["In", 0.75, 0.25, 0.2866], ["Ga", 0.5, 0.5, 0.2866], ["In", 0.75, 0.75, 0.2866], ["Sb", 0.1164, 0.375, 0.2388], ["Sb", 0.3836, 0.125, 0.2388], ["Sb", 0.1164, 0.875, 0.2388], ["Sb", 0.3836, 0.625, 0.2388], ["Sb", 0.6164, 0.375, 0.2388], ["Sb", 0.8836, 0.125, 0.2388], ["Sb", 0.6164, 0.875, 0.2388], ["Sb", 0.8836, 0.625, 0.2388], ["Ga", 0.0, 0.25, 0.191], ["In", 0.25, 0.0, 0.191], ["Ga", 0.0, 0.75, 0.191], ["In", 0.25, 0.5, 0.191], ["Ga", 0.5, 0.25, 0.191], ["In", 0.75, 0.0, 0.191], ["Ga", 0.5, 0.75, 0.191], ["In", 0.75, 0.5, 0.191], ["Sb", 0.1164, 0.125, 0.1433], ["Sb", 0.3836, 0.375, 0.1433], ["Sb", 0.1164, 0.625, 0.1433], ["Sb", 0.3836, 0.875, 0.1433], ["Sb", 0.6164, 0.125, 0.1433], ["Sb", 0.8836, 0.375, 0.1433], ["Sb", 0.6164, 0.625, 0.1433], ["Sb", 0.8836, 0.875, 0.1433], ["Ga", 0.9962, 0.0036, 0.0984], ["In", 0.249, 0.2527, 0.092], ["Ga", 0.0049, 0.4952, 0.0987], ["In", 0.2451, 0.759, 0.0935], ["Ga", 0.4962, 0.0033, 0.0922], ["In", 0.7339, 0.2623, 0.0962], ["Ga", 0.4899, 0.5092, 0.1004], ["In", 0.7434, 0.7593, 0.0945], ["Sb", 0.1136, 0.3873, 0.0436], ["Sb", 0.3744, 0.1265, 0.0393], ["Sb", 0.1096, 0.8934, 0.0468], ["Sb", 0.3841, 0.6266, 0.0512], ["Sb", 0.5875, 0.3855, 0.0515], ["Sb", 0.8743, 0.1281, 0.0571], ["Sb", 0.6197, 0.8847, 0.0418], ["Sb", 0.8974, 0.6316, 0.0557], ["Ga", 0.9543, 0.2809, 0.011], ["In", 0.1979, 0.0433, 0.9901], ["Ga", 0.0315, 0.7289, 0.0061], ["In", 0.2343, 0.5401, 0.9988], ["Ga", 0.5138, 0.2421, 0.997], ["In", 0.7795, 0.9987, 0.9978], ["Ga", 0.4868, 0.7591, 0.0026], ["In", 0.7644, 0.4848, 0.0233], ["Hf", 0.885, 0.0136, 0.6301], ["O", 0.4812, 0.8953, 0.911], ["O", 0.6169, 0.3238, 0.6656], ["Hf", 0.5034, 0.2538, 0.6321], ["O", 0.917, 0.5754, 0.7323], ["Hf", 0.2319, 0.2752, 0.8679], ["Hf", 0.4042, 0.4734, 0.7291], ["Hf", 0.8549, 0.1254, 0.7614], ["Hf", 0.585, 0.0475, 0.8009], ["O", 0.1593, 0.1716, 0.5837], ["Hf", 0.9202, 0.4168, 0.7424], ["O", 0.3203, 0.9106, 0.6082], ["O", 0.9778, 0.4117, 0.8009], ["O", 0.3753, 0.3231, 0.7193], ["Hf", 0.9535, 0.8313, 0.9228], ["Hf", 0.0718, 0.5141, 0.8328], ["Hf", 0.9422, 0.6889, 0.7883], ["O", 0.7516, 0.1991, 0.5403], ["O", 0.9425, 0.7249, 0.9642], ["O", 0.0532, 0.7166, 0.5703], ["O", 0.6555, 0.7099, 0.6031], ["O", 0.8357, 0.3643, 0.9924], ["O", 0.362, 0.3767, 0.879], ["O", 0.1423, 0.6802, 0.7082], ["Hf", 0.1564, 0.5245, 0.6989], ["Hf", 0.1983, 0.8051, 0.5948], ["Hf", 0.1187, 0.3241, 0.5672], ["O", 0.8483, 0.8819, 0.5961], ["O", 0.8672, 0.2455, 0.8958], ["O", 0.3858, 0.8439, 0.6802], ["O", 0.2199, 0.6442, 0.6037], ["Hf", 0.411, 0.9144, 0.556], ["Hf", 0.1324, 0.1399, 0.7995], ["O", 0.7959, 0.7404, 0.7952], ["Hf", 0.1468, 0.0707, 0.7049], ["O", 0.1948, 0.4451, 0.5973], ["O", 0.2901, 0.9437, 0.8659], ["O", 0.4704, 0.5861, 0.8782], ["Hf", 0.5019, 0.8364, 0.7272], ["O", 0.35, 0.6826, 0.7352], ["O", 0.261, 0.9599, 0.9413], ["O", 0.8596, 0.4109, 0.6818], ["O", 0.406, 0.5325, 0.7881], ["O", 0.9914, 0.9751, 0.8827], ["O", 0.5505, 0.7065, 0.9575], ["O", 0.3796, 0.1462, 0.6195], ["O", 0.1081, 0.1015, 0.4939], ["O", 0.7528, 0.0939, 0.7184], ["O", 0.5215, 0.2583, 0.5682], ["Hf", 0.7869, 0.4989, 0.5683], ["O", 0.8406, 0.472, 0.5145], ["Hf", 0.6655, 0.8774, 0.5975], ["O", 0.5233, 0.9424, 0.6106], ["Hf", 0.1524, 0.9899, 0.8944], ["Hf", 0.722, 0.1992, 0.8605], ["Hf", 0.5042, 0.6247, 0.8182], ["O", 0.9867, 0.9405, 0.5158], ["O", 0.84, 0.8189, 0.8845], ["O", 0.4586, 0.9592, 0.8246], ["O", 0.6988, 0.9392, 0.8315], ["O", 0.9076, 0.9519, 0.9577], ["Hf", 0.4316, 0.013, 0.879], ["O", 0.139, 0.913, 0.7215], ["Hf", 0.3083, 0.8755, 0.8088], ["O", 0.9486, 0.0837, 0.5803], ["Hf", 0.6442, 0.0777, 0.6763], ["O", 0.5801, 0.3056, 0.8397], ["O", 0.7222, 0.1429, 0.7995], ["O", 0.0952, 0.6039, 0.7853], ["Hf", 0.5383, 0.6556, 0.5629], ["O", 0.9776, 0.7942, 0.7419], ["O", 0.1151, 0.8349, 0.9157], ["O", 0.2233, 0.2702, 0.812], ["O", 0.4895, 0.4096, 0.4986], ["Hf", 0.4955, 0.7406, 0.905], ["O", 0.1629, 0.9832, 0.8082], ["Hf", 0.6531, 0.3965, 0.7991], ["O", 0.0562, 0.3983, 0.7084], ["Hf", 0.3254, 0.5356, 0.8912], ["O", 0.3354, 0.7035, 0.914], ["Hf", 0.5018, 0.4124, 0.5561], ["Hf", 0.4093, 0.9851, 0.6518], ["O", 0.0864, 0.3671, 0.869], ["O", 0.4847, 0.1337, 0.7696], ["O", 0.3029, 0.0601, 0.6889], ["O", 0.495, 0.1565, 0.6825], ["O", 0.2553, 0.0215, 0.5463], ["O", 0.9868, 0.8229, 0.8196], ["O", 0.0915, 0.0777, 0.9409], ["Hf", 0.0744, 0.5676, 0.5919], ["O", 0.3612, 0.7285, 0.8223], ["O", 0.6552, 0.2127, 0.996], ["O", 0.8218, 0.0711, 0.8702], ["O", 0.8621, 0.1763, 0.6401], ["O", 0.2248, 0.557, 0.846], ["Hf", 0.2609, 0.6318, 0.7841], ["O", 0.6232, 0.5072, 0.5721], ["O", 0.9132, 0.7261, 0.6628], ["O", 0.682, 0.9793, 0.5554], ["Hf", 0.9439, 0.305, 0.8465], ["O", 0.8936, 0.9819, 0.7859], ["O", 0.5478, 0.7259, 0.7726], ["O", 0.15, 0.1374, 0.8643], ["O", 0.9312, 0.2041, 0.9658], ["O", 0.2596, 0.4983, 0.9412], ["Hf", 0.4892, 0.2697, 0.8896], ["Hf", 0.9646, 0.2804, 0.6691], ["Hf", 0.2525, 0.7965, 0.9498], ["O", 0.6204, 0.1446, 0.6191], ["O", 0.7943, 0.3637, 0.591], ["O", 0.5843, 0.7448, 0.8533], ["Hf", 0.8814, 0.2377, 0.5768], ["O", 0.2935, 0.7994, 0.543], ["O", 0.7296, 0.9728, 0.6441], ["O", 0.0785, 0.1761, 0.6729], ["O", 0.977, 0.186, 0.8127], ["Hf", 0.0289, 0.8072, 0.6844], ["O", 0.3634, 0.8973, 0.7536], ["Hf", 0.7615, 0.249, 0.9557], ["O", 0.3639, 0.1678, 0.883], ["Hf", 0.9415, 0.8248, 0.554], ["Hf", 0.6132, 0.1187, 0.5553], ["O", 0.7896, 0.3261, 0.8307], ["O", 0.8994, 0.5649, 0.6016], ["O", 0.9564, 0.6055, 0.8425], ["O", 0.1639, 0.6917, 0.9848], ["Hf", 0.3326, 0.5299, 0.6137], ["O", 0.4139, 0.9184, 0.493], ["Hf", 0.5906, 0.6442, 0.6562], ["O", 0.4138, 0.5483, 0.5567], ["O", 0.6035, 0.92, 0.7646], ["O", 0.0488, 0.5493, 0.6517], ["O", 0.6577, 0.2715, 0.9103], ["O", 0.7243, 0.5596, 0.6676], ["O", 0.0824, 0.9119, 0.5843], ["O", 0.5657, 0.1118, 0.8642], ["O", 0.76, 0.4091, 0.7522], ["O", 0.5991, 0.7626, 0.6899], ["O", 0.0382, 0.0748, 0.7521], ["Hf", 0.0434, 0.9131, 0.7743], ["O", 0.2284, 0.1472, 0.7496], ["O", 0.529, 0.528, 0.6922], ["Hf", 0.6642, 0.4314, 0.7015], ["O", 0.6328, 0.5369, 0.8174], ["O", 0.9121, 0.2511, 0.7312], ["O", 0.4252, 0.3925, 0.6128], ["O", 0.559, 0.4051, 0.7499], ["O", 0.3591, 0.8183, 0.9912], ["O", 0.7703, 0.094, 0.9461], ["O", 0.0058, 0.3218, 0.612], ["O", 0.9827, 0.9575, 0.67], ["O", 0.5388, 0.9692, 0.6921], ["O", 0.9913, 0.2731, 0.5361], ["O", 0.0593, 0.477, 0.5405], ["O", 0.4672, 0.2775, 0.948], ["O", 0.1714, 0.8149, 0.6547], ["O", 0.5309, 0.8084, 0.5534], ["Hf", 0.0925, 0.0474, 0.5527], ["Hf", 0.3834, 0.172, 0.7276], ["Hf", 0.857, 0.9311, 0.8436], ["O", 0.2613, 0.2796, 0.5326], ["Hf", 0.6606, 0.804, 0.8049], ["Hf", 0.3204, 0.153, 0.5646], ["O", 0.601, 0.1113, 0.4921], ["O", 0.2453, 0.4976, 0.7484], ["O", 0.3017, 0.5104, 0.6736], ["O", 0.4611, 0.6388, 0.6203], ["Hf", 0.2592, 0.7984, 0.713], ["O", 0.8268, 0.7454, 0.5296], ["Hf", 0.8893, 0.5735, 0.6662], ["O", 0.1987, 0.7871, 0.7787], ["O", 0.6011, 0.6251, 0.504], ["O", 0.4559, 0.0684, 0.5478], ["Hf", 0.9237, 0.0895, 0.9225]]}, "structure_after_r2scan": {"lattice_angstrom": [[12.697, 0.0, 0.0], [0.0, 12.697, 0.0], [0.0, 0.0, 33.232]], "sites_fractional": [["Ga", 0.0206, 0.9998, 0.4653], ["In", 0.2112, 0.2191, 0.4723], ["Ga", 0.9721, 0.4628, 0.4928], ["In", 0.293, 0.7859, 0.4773], ["Ga", 0.4929, 0.0186, 0.4758], ["In", 0.7313, 0.2135, 0.4761], ["Ga", 0.536, 0.513, 0.4678], ["In", 0.7255, 0.7192, 0.4786], ["Sb", 0.0946, 0.373, 0.4339], ["Sb", 0.3806, 0.1389, 0.4278], ["Sb", 0.1306, 0.8618, 0.4258], ["Sb", 0.3882, 0.626, 0.4307], ["Sb", 0.6426, 0.3729, 0.4256], ["Sb", 0.8828, 0.118, 0.4275], ["Sb", 0.6131, 0.8727, 0.4334], ["Sb", 0.8943, 0.6229, 0.4359], ["Ga", 0.9948, 0.2484, 0.3813], ["In", 0.255, 0.0032, 0.3814], ["Ga", 0.9963, 0.7442, 0.3823], ["In", 0.2448, 0.498, 0.3858], ["Ga", 0.5065, 0.2587, 0.3818], ["In", 0.7441, 0.9906, 0.3826], ["Ga", 0.5018, 0.7524, 0.3826], ["In", 0.7672, 0.5118, 0.3814], ["Sb", 0.1164, 0.125, 0.3343], ["Sb", 0.3836, 0.375, 0.3343], ["Sb", 0.1164, 0.625, 0.3343], ["Sb", 0.3836, 0.875, 0.3343], ["Sb", 0.6164, 0.125, 0.3343], ["Sb", 0.8836, 0.375, 0.3343], ["Sb", 0.6164, 0.625, 0.3343], ["Sb", 0.8836, 0.875, 0.3343], ["Ga", 0.0, 0.0, 0.2866], ["In", 0.25, 0.25, 0.2866], ["Ga", 0.0, 0.5, 0.2866], ["In", 0.25, 0.75, 0.2866], ["Ga", 0.5, 0.0, 0.2866], ["In", 0.75, 0.25, 0.2866], ["Ga", 0.5, 0.5, 0.2866], ["In", 0.75, 0.75, 0.2866], ["Sb", 0.1164, 0.375, 0.2388], ["Sb", 0.3836, 0.125, 0.2388], ["Sb", 0.1164, 0.875, 0.2388], ["Sb", 0.3836, 0.625, 0.2388], ["Sb", 0.6164, 0.375, 0.2388], ["Sb", 0.8836, 0.125, 0.2388], ["Sb", 0.6164, 0.875, 0.2388], ["Sb", 0.8836, 0.625, 0.2388], ["Ga", 0.0, 0.25, 0.191], ["In", 0.25, 0.0, 0.191], ["Ga", 0.0, 0.75, 0.191], ["In", 0.25, 0.5, 0.191], ["Ga", 0.5, 0.25, 0.191], ["In", 0.75, 0.0, 0.191], ["Ga", 0.5, 0.75, 0.191], ["In", 0.75, 0.5, 0.191], ["Sb", 0.1164, 0.125, 0.1433], ["Sb", 0.3836, 0.375, 0.1433], ["Sb", 0.1164, 0.625, 0.1433], ["Sb", 0.3836, 0.875, 0.1433], ["Sb", 0.6164, 0.125, 0.1433], ["Sb", 0.8836, 0.375, 0.1433], ["Sb", 0.6164, 0.625, 0.1433], ["Sb", 0.8836, 0.875, 0.1433], ["Ga", 0.9976, 0.0023, 0.0977], ["In", 0.2496, 0.2514, 0.0917], ["Ga", 0.0043, 0.4948, 0.0982], ["In", 0.2473, 0.7574, 0.0931], ["Ga", 0.4962, 0.0023, 0.0915], ["In", 0.7361, 0.2593, 0.0959], ["Ga", 0.4917, 0.5067, 0.0995], ["In", 0.7444, 0.7581, 0.0945], ["Sb", 0.1111, 0.3837, 0.0428], ["Sb", 0.3741, 0.1248, 0.0382], ["Sb", 0.1093, 0.8879, 0.0456], ["Sb", 0.3836, 0.6226, 0.0501], ["Sb", 0.5911, 0.3831, 0.0501], ["Sb", 0.8743, 0.1248, 0.0551], ["Sb", 0.6195, 0.8809, 0.0407], ["Sb", 0.896, 0.6288, 0.0541], ["Ga", 0.9524, 0.2769, 0.0084], ["In", 0.2024, 0.0322, 0.9889], ["Ga", 0.0335, 0.7213, 0.0048], ["In", 0.2343, 0.5318, 0.9979], ["Ga", 0.5161, 0.2397, 0.9957], ["In", 0.7768, 0.9957, 0.9965], ["Ga", 0.4891, 0.7511, 0.0012], ["In", 0.7652, 0.4833, 0.0195], ["Hf", 0.8874, 0.0019, 0.6294], ["O", 0.4811, 0.8818, 0.9086], ["O", 0.6147, 0.3103, 0.6634], ["Hf", 0.5016, 0.2399, 0.6295], ["O", 0.9174, 0.5607, 0.729], ["Hf", 0.2308, 0.2632, 0.8655], ["Hf", 0.402, 0.4607, 0.7271], ["Hf", 0.8546, 0.1121, 0.7599], ["Hf", 0.5835, 0.0352, 0.7994], ["O", 0.1671, 0.1623, 0.581], ["Hf", 0.9177, 0.4043, 0.7408], ["O", 0.3207, 0.8939, 0.606], ["O", 0.9746, 0.4013, 0.7993], ["O", 0.3736, 0.3096, 0.7161], ["Hf", 0.9541, 0.8231, 0.9223], ["Hf", 0.0703, 0.5019, 0.8316], ["Hf", 0.9425, 0.6787, 0.7884], ["O", 0.7553, 0.1857, 0.5393], ["O", 0.9455, 0.7139, 0.9625], ["O", 0.0496, 0.7054, 0.5686], ["O", 0.651, 0.6995, 0.6002], ["O", 0.8358, 0.3607, 0.9889], ["O", 0.3599, 0.3653, 0.8771], ["O", 0.14, 0.6671, 0.706], ["Hf", 0.1534, 0.511, 0.6979], ["Hf", 0.1963, 0.7916, 0.5932], ["Hf", 0.1194, 0.3128, 0.5655], ["O", 0.8493, 0.8739, 0.594], ["O", 0.8649, 0.2351, 0.8935], ["O", 0.3871, 0.83, 0.6785], ["O", 0.2179, 0.6312, 0.6016], ["Hf", 0.406, 0.8996, 0.5529], ["Hf", 0.1331, 0.1278, 0.7968], ["O", 0.795, 0.727, 0.7934], ["Hf", 0.1468, 0.0551, 0.7024], ["O", 0.1927, 0.4341, 0.595], ["O", 0.2888, 0.9309, 0.8642], ["O", 0.4697, 0.5736, 0.8761], ["Hf", 0.5048, 0.8264, 0.7254], ["O", 0.346, 0.6645, 0.7326], ["O", 0.2641, 0.9515, 0.9395], ["O", 0.8586, 0.3975, 0.6796], ["O", 0.4054, 0.5198, 0.7859], ["O", 0.992, 0.966, 0.8814], ["O", 0.5512, 0.6952, 0.9561], ["O", 0.3844, 0.125, 0.6147], ["O", 0.112, 0.0929, 0.4921], ["O", 0.7551, 0.0796, 0.7159], ["O", 0.5105, 0.2408, 0.5643], ["Hf", 0.7833, 0.4843, 0.5666], ["O", 0.8382, 0.4581, 0.5128], ["Hf", 0.6683, 0.867, 0.5954], ["O", 0.5236, 0.931, 0.6065], ["Hf", 0.1524, 0.9805, 0.8935], ["Hf", 0.72, 0.1872, 0.8587], ["Hf", 0.5032, 0.6121, 0.8161], ["O", 0.9881, 0.9334, 0.5137], ["O", 0.8429, 0.8082, 0.8832], ["O", 0.4562, 0.9475, 0.8227], ["O", 0.6998, 0.9265, 0.8297], ["O", 0.9056, 0.9441, 0.9569], ["Hf", 0.4301, 0.0003, 0.8774], ["O", 0.1401, 0.8982, 0.72], ["Hf", 0.3079, 0.8622, 0.8072], ["O", 0.9533, 0.0716, 0.5799], ["Hf", 0.6452, 0.0678, 0.674], ["O", 0.5774, 0.2925, 0.8372], ["O", 0.7208, 0.1297, 0.7972], ["O", 0.0929, 0.59, 0.7836], ["Hf", 0.5343, 0.6419, 0.5607], ["O", 0.9774, 0.7811, 0.7408], ["O", 0.1156, 0.8266, 0.9152], ["O", 0.2241, 0.2577, 0.8095], ["O", 0.486, 0.3987, 0.4957], ["Hf", 0.4962, 0.7272, 0.9034], ["O", 0.1654, 0.9715, 0.8049], ["Hf", 0.6508, 0.3826, 0.7964], ["O", 0.0542, 0.3837, 0.7068], ["Hf", 0.3248, 0.5247, 0.8897], ["O", 0.3359, 0.6928, 0.9121], ["Hf", 0.4949, 0.3984, 0.5531], ["Hf", 0.4103, 0.9695, 0.649], ["O", 0.086, 0.3535, 0.8663], ["O", 0.4849, 0.1179, 0.766], ["O", 0.3026, 0.0471, 0.6853], ["O", 0.4933, 0.1432, 0.6793], ["O", 0.2608, 0.0124, 0.5442], ["O", 0.9887, 0.8104, 0.8183], ["O", 0.0931, 0.0686, 0.9398], ["Hf", 0.0717, 0.5563, 0.5901], ["O", 0.3611, 0.7153, 0.82], ["O", 0.6562, 0.2061, 0.9935], ["O", 0.8212, 0.0602, 0.8689], ["O", 0.8618, 0.1633, 0.6389], ["O", 0.2237, 0.545, 0.8445], ["Hf", 0.2591, 0.618, 0.7827], ["O", 0.6187, 0.4898, 0.5687], ["O", 0.9132, 0.7124, 0.6605], ["O", 0.6792, 0.9651, 0.5517], ["Hf", 0.942, 0.293, 0.8442], ["O", 0.895, 0.9695, 0.7849], ["O", 0.5482, 0.7141, 0.7707], ["O", 0.1506, 0.1251, 0.8616], ["O", 0.9315, 0.1986, 0.9632], ["O", 0.261, 0.49, 0.9402], ["Hf", 0.4871, 0.259, 0.8876], ["Hf", 0.9649, 0.267, 0.6682], ["Hf", 0.2543, 0.7866, 0.948], ["O", 0.6212, 0.1352, 0.6161], ["O", 0.7955, 0.3501, 0.589], ["O", 0.584, 0.7319, 0.8512], ["Hf", 0.885, 0.2243, 0.5761], ["O", 0.2872, 0.7867, 0.5405], ["O", 0.7291, 0.9632, 0.6413], ["O", 0.0779, 0.1617, 0.671], ["O", 0.9771, 0.1747, 0.8104], ["Hf", 0.0287, 0.791, 0.6834], ["O", 0.3642, 0.8805, 0.7518], ["Hf", 0.7614, 0.2432, 0.9531], ["O", 0.3635, 0.1558, 0.881], ["Hf", 0.9422, 0.8173, 0.5516], ["Hf", 0.6167, 0.1076, 0.553], ["O", 0.7878, 0.3122, 0.8275], ["O", 0.8967, 0.5511, 0.5992], ["O", 0.9561, 0.5937, 0.8419], ["O", 0.1657, 0.6833, 0.9831], ["Hf", 0.3295, 0.5162, 0.612], ["O", 0.4027, 0.9046, 0.4897], ["Hf", 0.5889, 0.6315, 0.654], ["O", 0.4093, 0.5344, 0.5545], ["O", 0.6043, 0.909, 0.763], ["O", 0.0473, 0.5348, 0.6497], ["O", 0.6568, 0.2618, 0.9078], ["O", 0.7219, 0.5455, 0.6639], ["O", 0.0855, 0.9014, 0.5811], ["O", 0.5651, 0.0984, 0.8621], ["O", 0.7574, 0.3972, 0.7495], ["O", 0.5985, 0.7492, 0.6877], ["O", 0.038, 0.0615, 0.7496], ["Hf", 0.0445, 0.9002, 0.7726], ["O", 0.229, 0.1319, 0.7469], ["O", 0.5268, 0.5158, 0.69], ["Hf", 0.6614, 0.4187, 0.699], ["O", 0.6309, 0.5231, 0.8145], ["O", 0.9101, 0.2381, 0.7297], ["O", 0.4197, 0.3764, 0.6103], ["O", 0.5562, 0.3909, 0.7473], ["O", 0.3623, 0.8098, 0.9882], ["O", 0.77, 0.0874, 0.9443], ["O", 0.0073, 0.3071, 0.6106], ["O", 0.9855, 0.9436, 0.6684], ["O", 0.5416, 0.9566, 0.689], ["O", 0.9933, 0.2583, 0.5348], ["O", 0.0573, 0.4663, 0.5384], ["O", 0.468, 0.2682, 0.9461], ["O", 0.1707, 0.802, 0.6529], ["O", 0.5217, 0.7915, 0.5487], ["Hf", 0.0972, 0.0383, 0.5511], ["Hf", 0.3822, 0.1586, 0.7247], ["Hf", 0.8567, 0.921, 0.8426], ["O", 0.263, 0.2737, 0.53], ["Hf", 0.6604, 0.7917, 0.8034], ["Hf", 0.3273, 0.145, 0.5604], ["O", 0.6053, 0.1123, 0.49], ["O", 0.2428, 0.4835, 0.7469], ["O", 0.2978, 0.4964, 0.6718], ["O", 0.459, 0.6233, 0.6184], ["Hf", 0.2602, 0.7842, 0.7111], ["O", 0.8248, 0.7439, 0.5268], ["Hf", 0.888, 0.5591, 0.664], ["O", 0.1985, 0.7731, 0.7771], ["O", 0.6021, 0.6149, 0.5022], ["O", 0.4609, 0.0515, 0.5379], ["Hf", 0.924, 0.0807, 0.9215]]}, "definitions": "The barrier for holes is the channel's valence edge less the insulator's, and that for electrons is the insulator's conduction edge less the channel's. By our own rule, the glass's valence edge passes over one filled level for every 20 anions, which in oxides usually puts it 0.2 to 0.7 eV under the highest, and with nitrogen can put it further. Its conduction edge passes over up to as many empty levels that are spread over fewer than ten atoms.", "notes_on_the_results": {"caveats": ["The channel has next to no gap in this calculation, and any that the real one has would lower the barrier for electrons."]}, "run_times": ["r²SCAN and HSE06 on the channel's crystal in our DFT code (8 atoms): 296 s on 16 vCPUs (Intel Xeon).", "melt, quench and vibrations of the glass with PET-MAD, 6 runs (99 atoms): 858 to 1,550 s each on 4 vCPUs (AMD EPYC, Intel Xeon).", "r²SCAN relaxation of the glass in our DFT code, 6 runs (99 atoms): 121 to 575 s each on 16 vCPUs (AMD EPYC, Intel Xeon).", "levels of the glass in our DFT code, once with HSE06 and twice with dielectric-dependent PBE0, 6 runs (99 atoms): 457 to 883 s each on 16 vCPUs (AMD EPYC, Intel Xeon).", "melt and quench of the insulator on the channel with PET-MAD, 10 runs (262 atoms): 839 to 2,691 s each on 16 vCPUs (AMD EPYC, Intel Xeon).", "r²SCAN relaxation of the stack in our DFT code, 10 runs (262 atoms): 435 to 2,194 s each on 16 vCPUs (AMD EPYC, Intel Xeon)."]}